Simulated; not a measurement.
{"formula": "Cs2SrCuBr6", "space_group": "P4/mmm", "property": "band gap", "method": {"name": "HSE06, without phonons or spin–orbit coupling", "program": "dft", "known_error": "In our tests on 44 magnetic insulators of 3d metals, HSE06 missed the measured gap, mostly an edge of absorption, by 0.7 eV on average, and was usually too wide."}, "notes": ["Whether the gap is direct is judged in the zone of the magnetic cell, which is twice as large as the crystal's primitive cell and folds its bands.", "The remaining notes are on the crystal's structure and ground state.", "Without a U, r²SCAN+rVV10 can turn an insulating oxide or halide with moments into a metal.", "r²SCAN+rVV10 can give a metal moments that are too large, or that the real one lacks, and can choose the wrong order."], "caution": "The crystal's structure or ground state is in some doubt; see the notes after the results.", "values": {"band_gap_eV": 0.08, "gap_type": "indirect", "least_direct_gap_eV": 0.71, "sizes_of_the_largest_moments_within_atomic_spheres_μB": {"Cu": 0.6}}, "structure": {"cell": {"a": 5.72, "c": 10.678}, "sites": [["Cs", "2g", 0, 0, 0.272], ["Sr", "1c", 0.5, 0.5, 0], ["Cu", "1d", 0.5, 0.5, 0.5], ["Br", "2e", 0, 0.5, 0.5], ["Br", "2f", 0, 0.5, 0], ["Br", "2h", 0.5, 0.5, 0.2799]], "relaxed_in": "r²SCAN+rVV10", "starting_structure": "a calculated one from the Alexandria database"}, "ground_state": {"method": "r²SCAN+rVV10", "program": "dft", "energy_above_hull_meV_per_atom": 73, "band_gap_eV": 0.0, "magnetic_order": "antiferromagnetic", "kind_of_order_is_decided_in_this_method": false}, "notes_on_the_results": {"notes": ["The remaining notes are on the crystal's structure and ground state.", "The magnetic order is undecided, since the lowest states are too close to rank with confidence."]}, "run_times": {"this_property": ["HSE06 single point with band energies, 3 runs (20 atoms, 36 k-points, spin-polarised): from 83 s (bands at 2 k-points) to 4.0 min (bands at 3 k-points) on 32 vCPUs (Intel Xeon), summing to 7.4 min.", "PBEsol+U single point, 2 runs (20 atoms, 9 k-points, spin-polarised): 7 to 12 s each on 4 vCPUs.", "PBEsol+U search for the lowest filling of the orbitals (20 atoms, 9 k-points, spin-polarised, light settings): 16 s on 4 vCPUs (Intel Xeon).", "Together these used 4.0 vCPU-hours."]}}